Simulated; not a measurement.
{"formula": "Sr2ScSb2", "space_group": "Ibam", "property": "orbital make-up of the electronic states", "method": {"name": "r²SCAN+rVV10, with Löwdin's projections of the states", "program": "our DFT code", "known_error": "In our tests on 61 crystals, our DFT code and VASP agreed within 0.05 eV on a centre and 1 point on a share nine times in ten, but another choice of orbitals often changes a share by 10 to 60% of itself, and typically moves a centre by 0.1 eV, or by 0.3 for an early metal's d and 0.7 for a metal's p."}, "notes": ["Our DFT code projects the states on free atoms' orbitals, made orthogonal by Löwdin's method, and our own script averages over energy, so counts and shares are approximate.", "A shell's centre is the mean energy of the middle 80% of its filled states, over all its element's atoms, and its marks are the means around their 10% and 90% points. Its count includes its share of the bonds, so a formally empty shell has one too.", "Energies are from the valence-band top, and states are counted down to −17 eV. A shell may have gaps between its marks, so its centre is a mean and needn't be a level. Weight in a distant band can pull a mark far out, and the centre too.", "The shares of the highest filled and the lowest empty state are means over any states that are degenerate with them. Those within 0.3 eV can differ, since a flatter band nearby can outweigh that state.", "The rest of the states lies in shells that aren't named, such as most elements' outer s, or in no orbital, as between the atoms. Most metals' empty p shells aren't projected on, so their neighbours' counts and shares take in part of that weight.", "The empty d shell of Sr is projected on for the shares, and not for the counts.", "The d shells of Sr and Sc are wide enough to take in part of the neighbours' states, so their weight in the filled states can be too high.", "These states are calculated without spin–orbit coupling, which would split Sb 5p.", "The remaining notes are on the crystal's structure and ground state.", "r²SCAN+rVV10 can choose the wrong magnetic order, or give one to a crystal that really has none."], "caution": "The crystal's structure or ground state is in some doubt; see the notes after the results.", "values": {"filled_shells": {"Sc 3d": {"electrons_per_atom": 1.9, "centre_eV": -1.66, "lower_mark_eV": -4.9, "upper_mark_eV": -0.1}, "Sb 5s": {"electrons_per_atom": 1.7, "centre_eV": -9.39, "lower_mark_eV": -9.7, "upper_mark_eV": -8.9}, "Sb 5p": {"electrons_per_atom": 4.6, "centre_eV": -2.5, "lower_mark_eV": -3.6, "upper_mark_eV": -1.8}}, "shares_within_0.3_eV_of_the_valence_band_top_percent": {"Sc 3d": 67, "Sr 4d": 18, "Sb 5p": 4, "the rest": 11}, "shares_within_0.3_eV_of_the_conduction_band_bottom_percent": {"Sr 4d": 51, "Sc 3d": 34, "Sb 5p": 5, "the rest": 10}, "shares_of_the_highest_filled_state_percent": {"Sc 3d": 71, "Sr 4d": 14, "Sb 5p": 2, "Sb 5s": 1, "the rest": 12}, "shares_of_the_lowest_empty_state_percent": {"Sr 4d": 70, "Sc 3d": 26, "Sb 5p": 1, "the rest": 3}}, "structure": {"cell": {"a": 7.57, "b": 13.658, "c": 6.709}, "sites": [["Sr", "8j", 0.173, 0.3545, 0], ["Sc", "4a", 0, 0, 0.25], ["Sb", "8j", 0.2336, 0.1137, 0]], "relaxed_in": "r²SCAN+rVV10", "starting_structure": "a calculated one from the Alexandria database"}, "ground_state": {"method": "r²SCAN+rVV10", "program": "our DFT code", "energy_above_hull_meV_per_atom": 74, "magnetic_order": "antiferromagnetic"}, "notes_on_the_results": {"notes": ["The remaining notes are on the crystal's structure and ground state.", "Calculated moments can open a gap as narrow as this crystal's in one that is really a metal, as r²SCAN's do in TaSe₂, though a real gap may also be wider."]}, "run_times": {"this_property": ["Our DFT code, r²SCAN+rVV10 single point with density of states, 2 runs (20 atoms, 60 k-points, 288-point k-mesh for the density of states, spin-polarised): 2.6 min each on 16 vCPUs (Intel Xeon).", "Of these, the runs added for the analysis of the shells (methods run: r²SCAN+rVV10) used 42 vCPU-minutes.", "Of these, the runs added for the analysis of the band edges (methods run: r²SCAN+rVV10) used 42 vCPU-minutes.", "A calculation may also rest on runs that weren't added for it."]}}